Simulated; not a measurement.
{"formula": "Al2CS", "space_group": "P-4m2", "property": "point defect", "of": {"defect": "interstitial H"}, "method": {"name": "r²SCAN supercell at one k-point, searched from several starting structures in PBEsol, corrected for its size, and set against HSE06's band edges", "program": "VASP 6.6.1, with our DFT code for the band edges and the permittivity, and pydefect 0.10.1 for the correction", "known_error": "Hydrogen's levels were 0.07 eV from measured ones on average in eight semiconductors; formation energies were 0.5 eV off for Schottky and Frenkel pairs, nearly all in halides, and a like calculation of neutral oxygen vacancies was 0.8 eV off."}, "notes": ["Charges from +1 to −1 were calculated, in a supercell of 64 atoms whose images lie 10.3 Å apart. There, at one mean-value k-point, away from Γ, VASP relaxed eleven defect structures with PBEsol, and then, with r²SCAN, the best at each charge that the defect held. A relaxation stops, often at its first step in the second functional, once it is predicted to gain under 4 meV more in the first or 8 meV in the second, and that gain is counted. One that runs out of steps may have up to 50 meV left. The size correction (after Kumagai and Oba) uses a static permittivity of 9.4 to 11.0 by axis.", "Aligned by the mean electrostatic potential, HSE06's valence-band top lies 0.46 eV below r²SCAN's, and its conduction-band bottom 0.08 eV below r²SCAN's, whose gap is 0.80 eV with the supercell's settings. Unless it is said below, a deep level stays put while those edges move, so its depth changes by that edge's shift.", "Only its likeliest places were calculated, so a lower one may have been missed. Only the nearest neighbours are listed, so longer bonds may be left out."], "caution": "Some of these results are doubtful; see the notes after them.", "structure": {"cell": {"a": 3.443, "c": 5.131}, "sites": [["Al", "2g", 0, 0.5, 0.1885], ["C", "1a", 0, 0, 0], ["S", "1c", 0.5, 0.5, 0.5]], "relaxed_in": "r²SCAN", "starting_structure": "a calculated one from the Open Quantum Materials Database"}, "values": {"host_band_gap_eV": 1.19, "stable_charges": [1, 0], "transition_levels": [{"charges": "+1/0", "above_valence_band_eV": 1.15, "below_conduction_band_eV": 0.04, "kind": "shallow donor"}], "formation_energy_with_fermi_level_at_valence_band_top_eV": {"+1": -0.54, "0": 0.61}, "formation_energy_with_fermi_level_in_mid_gap_eV": 0.05, "growth_for_these_energies": {"favours_the_defect": "most", "chemical_potentials_from_elements_at_0_K_eV": {"H": -0.71}, "in_equilibrium_with": ["H₂ gas at 1000 K and 1 bar"]}}, "ground_state": {"method": "r²SCAN", "program": "our DFT code", "energy_above_hull_meV_per_atom": 48, "magnetic_order": "none"}, "notes_on_the_results": {"notes": ["The level (+1/0) is shallow: no deeper state of its electron was found by a search that began in PBEsol, and a hydrogen-like model with a calculated band mass of 0.28 free-electron masses binds it by roughly 0.039 eV.", "At a charge of +1, it has 1 C at 1.12 Å.", "With the Fermi level at the valence-band top, the formation energy is 2.95 eV at a charge of −1. By these runs that charge is never stable, and in a larger cell the defect may not keep it.", "H₂ is taken as no richer than at 1000 K and 1 bar, and all else is at 0 K. Steam and hydrogen's other gaseous compounds are counted only as solids at 0 K, so in a crystal that hydrogen reduces easily the true formation energy is higher. With the Fermi level less than 0.54 eV above the valence-band top its energy is below zero, so it would form until it had pushed the Fermi level back.", "The remaining notes are on the crystal's structure and ground state.", "The crystal lies 48 meV per atom above another structure of this formula, one from OQMD in space group I-42d.", "At its size, the gap in r²SCAN is typically 20 to 40% too narrow, by our tests, and can be under half the real one."]}, "run_times": {"this_property": ["Our DFT code, r²SCAN single point (4 atoms, 150 k-points): 5 s on 4 vCPUs (Intel Xeon).", "Our DFT code, HSE06 single point with band energies (4 atoms, 256 k-points, bands at 1 k-point): 13 s on 16 vCPUs (Intel Xeon).", "Our DFT code, r²SCAN single point with band energies (4 atoms, 432 k-points, bands at 4 k-points): 8 s on 4 vCPUs (Intel Xeon).", "Our DFT code, r²SCAN DFPT Γ-point phonons, permittivity and Born charges with their ground state (4 atoms, 256 k-points, further k-points of its own for the field's response): 20 s on 4 vCPUs (AMD EPYC).", "pydefect, finite-size charge corrections, 11 runs: 2 to 3 s each on 4 vCPUs (AMD EPYC), summing to 30 s.", "Its runs, timed or not, include those on the perfect crystal, and any on an element, but not those behind its hull of competing phases."]}}